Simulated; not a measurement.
{"material": "amorphous Sc₀.₇Zn₀.₃O₁.₃₅ on monolayer WS₂", "family": "amorphous insulators on monolayer channels", "design": {"channel": "WS2", "host": "Sc", "guest": "Zn", "share": 0.3, "nitrogen": 0}, "what": "one periodic stack of amorphous Sc₀.₇Zn₀.₃O₁.₃₅ and monolayer WS₂, with two interfaces", "formula": "Sc38W12Zn16H8O77S24", "method": "A stack is periodic, with one perfect trigonal prismatic sheet of 12 formula units between the two faces of a film of the insulator. The film was melted and quenched alone by the learned potential PET-MAD, with every mass set to 25 u, and four hydrogens on each face, which extra anions balance (two H₂O in an oxide). Restraints kept it within 21 Å, the anions apart, and each hydrogen on an anion near its face. That potential, with D3's dispersion, laid the sheet on the film and set the stack's height. Then r²SCAN+rVV10 relaxed its atoms for up to about eight steps at Γ, and r²SCAN at one other k-point lined up the sheet and the film's middle by the potentials at their atoms. The insulator's edges are medians over 6 cells of the glass alone, which PET-MAD quenched and r²SCAN relaxed. They are from PBE0 with 1/ε∞ of exact exchange, in one snapshot of PET-MAD's zero-point and 300 K vibrations. The sheet is cut from the 2H crystal, as r²SCAN+rVV10 relaxes that. Its edges are the free sheet's in HSE06, each moved as spin–orbit coupling moves r²SCAN's. The code is our DFT code, but for the crystal, the spin–orbit shifts and the glass's ε∞, which are VASP's.", "check_against_measurements": {"summary": "This method failed its check, against 20 barriers for holes by photoemission on MoS₂ and WS₂ of one or more layers. A change of insulator was 1.31 eV off (root mean square), where 0.5 was allowed and predicting no change gives 1.28. The values were 1.0 eV off, and the worst, one each of TiO₂ and ZnO, 2.5 eV. Three changes of channel on silica were 0.95 eV off, against 0.57. Six conduction edges by internal photoemission were from 0.4 eV too low to 1.4 eV too high. These figures are from before hydrogen was tethered to the anions in the melt. The channel's gap, which the barrier for electrons subtracts, is unchecked, as are the density, the permittivity and the bonds.", "properties": {}}, "caveats": ["The barriers rest on the dipoles of the film's faces, which the potential and the assumed amount of hydrogen set, and the standard errors leave that out. The potential feels no long-range field, and nothing keeps a film unpolarised. So a stack's barriers are for the film's middle, between faces whose own can differ by 2 eV. An insulator that is grown on a sheet may meet it quite differently, and its screening of the sheet's gap isn't included.", "A stack has a gap if r²SCAN gives it over 0.3 eV at its one k-point. The others are averaged in, and the mean is unsound if they are the majority.", "By our own rule, a cell is partly crystallised if its cations' strongest Bragg peak is over half a perfect crystal's. Glassy ones have 0.15 to 0.4 of it, and some lie between.", "The hybrid's gaps of these glasses can miss those of real films by about 2 eV either way. Silica's is 9.9 eV against a measured 8.9 (Afanas'ev and Stesmans, 2000).", "The quick quench leaves defects in some films, such as molecules of water, or silicon with under four anions."], "this_stack": {"electron_barrier_ev": 1.96, "hole_barrier_ev": 1.172, "r2scan_gap_at_one_k_point_ev": 2.107}, "mean_of_all_stacks": {"electron_barrier_ev": 2.009, "hole_barrier_ev": 1.124, "percent_with_a_gap": 100.0}, "partly_crystallised": false, "strongest_bragg_peak_of_the_cations": 0.198, "closest_pair_across_without_hydrogen": {"atoms": "S–O", "angstrom": 2.86}, "hydrogens_on_no_anion": 0, "quench_ps": 15.3, "structure_from_learned_potential": {"lattice_angstrom": [[10.97, 0.0, 0.0], [-5.485, 9.5, 0.0], [0.0, 0.0, 23.422]], "sites_fractional": [["W", 0.152, 0.692, 0.0712], ["S", 0.8192, 0.3597, 0.0034], ["S", 0.8201, 0.3596, 0.1376], ["W", 0.319, 0.0264, 0.0715], ["S", 0.986, 0.6932, 0.0043], ["S", 0.9865, 0.6933, 0.1381], ["W", 0.1515, 0.1919, 0.0722], ["S", 0.8203, 0.8592, 0.0052], ["S", 0.8197, 0.8617, 0.1378], ["W", 0.3177, 0.525, 0.0721], ["S", 0.9862, 0.1921, 0.0043], ["S", 0.9847, 0.193, 0.1383], ["W", 0.4862, 0.8606, 0.0713], ["S", 0.1534, 0.5264, 0.0044], ["S", 0.1516, 0.5258, 0.1382], ["W", 0.4852, 0.3594, 0.0715], ["S", 0.1527, 0.0263, 0.005], ["S", 0.1525, 0.0257, 0.1383], ["W", 0.6535, 0.6934, 0.0717], ["S", 0.317, 0.3579, 0.006], ["S", 0.3194, 0.3593, 0.139], ["W", 0.8193, 0.027, 0.071], ["S", 0.4849, 0.692, 0.0062], ["S", 0.4862, 0.6935, 0.1381], ["W", 0.6536, 0.1936, 0.0707], ["S", 0.3191, 0.8602, 0.0048], ["S", 0.319, 0.8586, 0.1376], ["W", 0.8208, 0.5262, 0.0713], ["S", 0.485, 0.1934, 0.0048], ["S", 0.4889, 0.1953, 0.1371], ["W", 0.9867, 0.8597, 0.0715], ["S", 0.6534, 0.526, 0.0059], ["S", 0.6525, 0.5256, 0.1374], ["W", 0.9863, 0.3595, 0.0708], ["S", 0.6519, 0.0264, 0.0046], ["S", 0.6528, 0.0274, 0.1378], ["O", 0.6696, 0.3294, 0.5677], ["Sc", 0.4737, 0.68, 0.8857], ["Sc", 0.0461, 0.1847, 0.3466], ["O", 0.3347, 0.298, 0.5431], ["Zn", 0.8412, 0.2479, 0.2932], ["Sc", 0.8383, 0.7186, 0.5447], ["Sc", 0.2312, 0.1933, 0.4539], ["Sc", 0.4535, 0.2576, 0.771], ["Sc", 0.5477, 0.1853, 0.4064], ["Sc", 0.1156, 0.1009, 0.7665], ["O", 0.0029, 0.1266, 0.6091], ["O", 0.7424, 0.8535, 0.5572], ["O", 0.6605, 0.8544, 0.444], ["O", 0.5106, 0.1532, 0.4905], ["O", 0.904, 0.9573, 0.7903], ["O", 0.5376, 0.4224, 0.2745], ["O", 0.5525, 0.1468, 0.8795], ["O", 0.9715, 0.3713, 0.6031], ["Sc", 0.6771, 0.6859, 0.4094], ["O", 0.6402, 0.069, 0.6301], ["O", 0.9409, 0.5014, 0.8405], ["O", 0.2258, 0.7229, 0.5879], ["O", 0.4857, 0.5004, 0.9032], ["O", 0.2218, 0.3319, 0.3968], ["Sc", 0.6775, 0.1611, 0.7106], ["O", 0.6727, 0.5571, 0.4899], ["O", 0.153, 0.7729, 0.8095], ["O", 0.1242, 0.0598, 0.3856], ["O", 0.9357, 0.5944, 0.5315], ["Zn", 0.8976, 0.8197, 0.7269], ["O", 0.2277, 0.248, 0.2925], ["O", 0.0897, 0.4364, 0.48], ["O", 0.8622, 0.1443, 0.7004], ["Zn", 0.6478, 0.7044, 0.6307], ["Sc", 0.2311, 0.0488, 0.3131], ["Sc", 0.4149, 0.3739, 0.3537], ["Sc", 0.135, 0.636, 0.5093], ["O", 0.0805, 0.4451, 0.7287], ["O", 0.4086, 0.8213, 0.8755], ["O", 0.6633, 0.8661, 0.9041], ["Zn", 0.5464, 0.7926, 0.514], ["O", 0.7601, 0.3765, 0.685], ["Zn", 0.4176, 0.1625, 0.6507], ["O", 0.3545, 0.0455, 0.2462], ["Sc", 0.7012, 0.966, 0.3676], ["Zn", 0.3206, 0.4646, 0.5585], ["O", 0.377, 0.6113, 0.5052], ["O", 0.2935, 0.8233, 0.6901], ["O", 0.349, 0.6074, 0.7379], ["Zn", 0.3476, 0.8406, 0.3854], ["Zn", 0.8529, 0.882, 0.2796], ["O", 0.5376, 0.0033, 0.3785], ["O", 0.1884, 0.246, 0.705], ["Sc", 0.5319, 0.3517, 0.5152], ["O", 0.4461, 0.3072, 0.4333], ["Sc", 0.0497, 0.2891, 0.6662], ["O", 0.7187, 0.3104, 0.2764], ["O", 0.7942, 0.1545, 0.8693], ["Sc", 0.2149, 0.6104, 0.6735], ["O", 0.0596, 0.1453, 0.503], ["Sc", 0.8229, 0.5279, 0.4468], ["O", 0.99, 0.3453, 0.3525], ["Zn", 0.0725, 0.5593, 0.3542], ["Zn", 0.5243, 0.2154, 0.2621], ["Sc", 0.2999, 0.5316, 0.4252], ["O", 0.0165, 0.6348, 0.4217], ["O", 0.3063, 0.0183, 0.602], ["O", 0.1978, 0.0137, 0.4918], ["Sc", 0.4327, 0.8838, 0.6201], ["O", 0.7645, 0.6376, 0.8806], ["O", 0.8857, 0.1002, 0.4085], ["Zn", 0.682, 0.5012, 0.6919], ["O", 0.9746, 0.582, 0.2903], ["O", 0.7388, 0.5536, 0.3733], ["Sc", 0.2697, 0.9284, 0.7564], ["O", 0.4999, 0.9315, 0.5391], ["Sc", 0.7954, 0.8392, 0.8594], ["O", 0.9941, 0.8678, 0.8843], ["Sc", 0.8577, 0.4691, 0.6073], ["O", 0.8008, 0.2785, 0.7761], ["Sc", 0.9188, 0.4846, 0.7438], ["O", 0.6289, 0.3778, 0.8112], ["Sc", 0.7658, 0.5124, 0.2943], ["O", 0.1078, 0.9268, 0.7118], ["O", 0.2755, 0.0921, 0.8018], ["O", 0.4778, 0.5611, 0.3885], ["O", 0.6023, 0.7074, 0.8151], ["O", 0.1954, 0.8693, 0.3514], ["O", 0.6329, 0.9759, 0.7747], ["O", 0.7553, 0.3241, 0.4271], ["O", 0.069, 0.2307, 0.8105], ["O", 0.2511, 0.8134, 0.464], ["O", 0.38, 0.3951, 0.7849], ["O", 0.7506, 0.6028, 0.6152], ["O", 0.262, 0.5385, 0.8652], ["O", 0.4782, 0.3325, 0.685], ["Sc", 0.7579, 0.3167, 0.854], ["Zn", 0.009, 0.273, 0.5447], ["O", 0.4694, 0.1004, 0.725], ["Sc", 0.9164, 0.2903, 0.436], ["Zn", 0.049, 0.7723, 0.2872], ["Sc", 0.0958, 0.8597, 0.4287], ["Sc", 0.562, 0.7658, 0.7366], ["Zn", 0.3467, 0.972, 0.5151], ["O", 0.8564, 0.0818, 0.2967], ["O", 0.58, 0.5982, 0.7054], ["O", 0.0162, 0.6139, 0.6682], ["Sc", 0.8634, 0.1311, 0.7931], ["O", 0.7923, 0.6849, 0.2478], ["Sc", 0.9527, 0.6838, 0.8378], ["O", 0.2692, 0.6442, 0.3704], ["Sc", 0.1243, 0.8143, 0.6384], ["Sc", 0.8549, 0.9823, 0.483], ["O", 0.7201, 0.8085, 0.3396], ["Sc", 0.2124, 0.4296, 0.795], ["Sc", 0.5947, 0.9879, 0.8624], ["O", 0.8621, 0.6445, 0.7604], ["O", 0.8952, 0.8146, 0.4597], ["O", 0.0464, 0.9383, 0.2702], ["Zn", 0.5769, 0.5177, 0.8266], ["Sc", 0.3776, 0.4436, 0.6975], ["O", 0.7702, 0.8574, 0.6858], ["Sc", 0.1421, 0.073, 0.569], ["O", 0.8168, 0.1526, 0.5092], ["O", 0.2565, 0.4641, 0.633], ["O", 0.4357, 0.1949, 0.3395], ["Zn", 0.2239, 0.6823, 0.8512], ["Sc", 0.7989, 0.0042, 0.6323], ["O", 0.5072, 0.7663, 0.6445], ["O", 0.0143, 0.87, 0.5859], ["Sc", 0.6505, 0.1439, 0.546], ["H", 0.2372, 0.2647, 0.2519], ["H", 0.5344, 0.483, 0.2455], ["H", 0.8419, 0.6985, 0.2123], ["H", 0.3342, 1.0, 0.2096], ["H", 0.0827, 0.9526, 0.8783], ["H", 0.4627, 0.1387, 0.8847], ["H", 0.3976, 0.4144, 0.9071], ["H", 0.725, 0.5974, 0.9174]]}, "structure_after_r2scan": {"lattice_angstrom": [[10.97, 0.0, 0.0], [-5.485, 9.5, 0.0], [0.0, 0.0, 23.422]], "sites_fractional": [["W", 0.1202, 0.6981, 0.0649], ["S", 0.7861, 0.3652, 0.9979], ["S", 0.7873, 0.3652, 0.1323], ["W", 0.2863, 0.0324, 0.0651], ["S", 0.9535, 0.6986, 0.9984], ["S", 0.9554, 0.6999, 0.1318], ["W", 0.1197, 0.1984, 0.0656], ["S", 0.7884, 0.8673, 0.9982], ["S", 0.7876, 0.867, 0.1321], ["W", 0.2864, 0.5325, 0.0654], ["S", 0.9541, 0.1989, 0.9978], ["S", 0.953, 0.1993, 0.1324], ["W", 0.4541, 0.8661, 0.065], ["S", 0.1204, 0.5321, 0.9979], ["S", 0.1195, 0.5317, 0.1323], ["W", 0.4528, 0.3662, 0.0656], ["S", 0.1203, 0.033, 0.998], ["S", 0.1207, 0.0324, 0.1326], ["W", 0.6206, 0.6997, 0.0651], ["S", 0.2854, 0.365, 0.9986], ["S", 0.286, 0.3658, 0.1328], ["W", 0.7868, 0.0333, 0.065], ["S", 0.4528, 0.6988, 0.9984], ["S", 0.4539, 0.6994, 0.1322], ["W", 0.6204, 0.199, 0.0652], ["S", 0.2868, 0.8655, 0.9977], ["S", 0.2865, 0.8646, 0.1314], ["W", 0.7874, 0.5322, 0.0658], ["S", 0.4529, 0.1996, 0.9984], ["S", 0.4544, 0.2008, 0.1316], ["W", 0.9546, 0.8666, 0.0651], ["S", 0.6205, 0.531, 0.0003], ["S", 0.6197, 0.5328, 0.1324], ["W", 0.9537, 0.3656, 0.0649], ["S", 0.6199, 0.0328, 0.9979], ["S", 0.6201, 0.0327, 0.1324], ["O", 0.6998, 0.3353, 0.5622], ["Sc", 0.4515, 0.6903, 0.8553], ["Sc", 0.0574, 0.1777, 0.3496], ["O", 0.3509, 0.2971, 0.5455], ["Zn", 0.8484, 0.2358, 0.2951], ["Sc", 0.862, 0.7195, 0.5453], ["Sc", 0.2437, 0.1863, 0.4548], ["Sc", 0.4732, 0.2444, 0.7929], ["Sc", 0.5579, 0.1792, 0.4082], ["Sc", 0.1258, 0.0919, 0.7718], ["O", 0.0289, 0.137, 0.6117], ["O", 0.7498, 0.8489, 0.5606], ["O", 0.667, 0.8469, 0.4481], ["O", 0.5202, 0.1466, 0.4925], ["O", 0.9083, 0.9612, 0.792], ["O", 0.545, 0.4108, 0.2728], ["O", 0.543, 0.157, 0.8669], ["O", 0.0191, 0.4002, 0.598], ["Sc", 0.6817, 0.6753, 0.4146], ["O", 0.657, 0.0755, 0.6321], ["O", 0.9412, 0.5095, 0.8747], ["O", 0.2481, 0.7342, 0.596], ["O", 0.4887, 0.5396, 0.896], ["O", 0.2319, 0.3249, 0.3997], ["Sc", 0.7005, 0.178, 0.7115], ["O", 0.6885, 0.5549, 0.4904], ["O", 0.0956, 0.7083, 0.7978], ["O", 0.1339, 0.0523, 0.3874], ["O", 0.9588, 0.5986, 0.527], ["Zn", 0.901, 0.8198, 0.7323], ["O", 0.2369, 0.242, 0.2956], ["O", 0.0958, 0.4337, 0.4773], ["O", 0.8846, 0.163, 0.6998], ["Zn", 0.6674, 0.7104, 0.6269], ["Sc", 0.2429, 0.0472, 0.3137], ["Sc", 0.4422, 0.381, 0.3583], ["Sc", 0.162, 0.626, 0.524], ["O", 0.1049, 0.4566, 0.7301], ["O", 0.3839, 0.8334, 0.8323], ["O", 0.615, 0.8594, 0.8925], ["Zn", 0.5498, 0.7873, 0.5169], ["O", 0.786, 0.3828, 0.6819], ["Zn", 0.4147, 0.1476, 0.6726], ["O", 0.3675, 0.0474, 0.2454], ["Sc", 0.7092, 0.9555, 0.3705], ["Zn", 0.3393, 0.4626, 0.5636], ["O", 0.3703, 0.6074, 0.5109], ["O", 0.3073, 0.8304, 0.6994], ["O", 0.3761, 0.6073, 0.7493], ["Zn", 0.3547, 0.8272, 0.3861], ["Zn", 0.8625, 0.8711, 0.2836], ["O", 0.5443, 0.9924, 0.3828], ["O", 0.1985, 0.2531, 0.715], ["Sc", 0.5471, 0.3487, 0.5165], ["O", 0.4588, 0.3016, 0.4361], ["Sc", 0.077, 0.3045, 0.6666], ["O", 0.7302, 0.3037, 0.2784], ["O", 0.7881, 0.142, 0.867], ["Sc", 0.258, 0.6262, 0.6789], ["O", 0.0738, 0.1381, 0.5046], ["Sc", 0.8325, 0.52, 0.4462], ["O", 0.9964, 0.3359, 0.3539], ["Zn", 0.0721, 0.5463, 0.3514], ["Zn", 0.5359, 0.2117, 0.2659], ["Sc", 0.2959, 0.5229, 0.4274], ["O", 0.9976, 0.6434, 0.4028], ["O", 0.3191, 0.025, 0.6142], ["O", 0.2157, 0.0071, 0.4944], ["Sc", 0.4438, 0.8993, 0.6255], ["O", 0.7586, 0.6697, 0.8946], ["O", 0.8934, 0.0904, 0.4112], ["Zn", 0.6993, 0.5038, 0.6927], ["O", 0.9789, 0.5747, 0.2859], ["O", 0.7079, 0.5168, 0.3741], ["Sc", 0.275, 0.8954, 0.7758], ["O", 0.5074, 0.9285, 0.5428], ["Sc", 0.7895, 0.8577, 0.8627], ["O", 0.9905, 0.8545, 0.8765], ["Sc", 0.8795, 0.475, 0.6053], ["O", 0.8287, 0.3047, 0.7799], ["Sc", 0.9485, 0.5092, 0.7386], ["O", 0.6619, 0.4108, 0.8266], ["Sc", 0.7712, 0.5059, 0.2958], ["O", 0.1095, 0.9229, 0.7193], ["O", 0.278, 0.0731, 0.8097], ["O", 0.4812, 0.5598, 0.3958], ["O", 0.6297, 0.7214, 0.8079], ["O", 0.2172, 0.873, 0.353], ["O", 0.6616, 0.9883, 0.7676], ["O", 0.7651, 0.315, 0.4287], ["O", 0.0779, 0.2246, 0.8176], ["O", 0.2447, 0.7842, 0.466], ["O", 0.3914, 0.3831, 0.7942], ["O", 0.7691, 0.5996, 0.6136], ["O", 0.2474, 0.5329, 0.865], ["O", 0.5019, 0.326, 0.7035], ["Sc", 0.7732, 0.3213, 0.8594], ["Zn", 0.0304, 0.2719, 0.5451], ["O", 0.4945, 0.1007, 0.7416], ["Sc", 0.9243, 0.2805, 0.4379], ["Zn", 0.065, 0.7654, 0.295], ["Sc", 0.1028, 0.8513, 0.4294], ["Sc", 0.5855, 0.778, 0.7303], ["Zn", 0.3585, 0.9562, 0.5101], ["O", 0.8649, 0.0707, 0.2994], ["O", 0.5912, 0.6007, 0.6968], ["O", 0.0326, 0.6191, 0.6669], ["Sc", 0.879, 0.1403, 0.7921], ["O", 0.79, 0.6763, 0.2478], ["Sc", 0.9022, 0.6525, 0.8415], ["O", 0.2681, 0.6314, 0.3688], ["Sc", 0.1389, 0.825, 0.6487], ["Sc", 0.8656, 0.9766, 0.4857], ["O", 0.7323, 0.7987, 0.3447], ["Sc", 0.2166, 0.4158, 0.7957], ["Sc", 0.5842, 0.9963, 0.8455], ["O", 0.8413, 0.6277, 0.7568], ["O", 0.9072, 0.8163, 0.4627], ["O", 0.0554, 0.926, 0.2728], ["Zn", 0.5816, 0.5287, 0.8198], ["Sc", 0.399, 0.4355, 0.7059], ["O", 0.7832, 0.8639, 0.6844], ["Sc", 0.1644, 0.0725, 0.5714], ["O", 0.8336, 0.1491, 0.5144], ["O", 0.2873, 0.4675, 0.6401], ["O", 0.4462, 0.1909, 0.3418], ["Zn", 0.1469, 0.6232, 0.8558], ["Sc", 0.8231, 0.0191, 0.6338], ["O", 0.4981, 0.7642, 0.6502], ["O", 0.0316, 0.8717, 0.589], ["Sc", 0.6636, 0.1422, 0.547], ["H", 0.2462, 0.2647, 0.2556], ["H", 0.5452, 0.4716, 0.2431], ["H", 0.854, 0.6952, 0.2162], ["H", 0.346, 0.0021, 0.2089], ["H", 0.0827, 0.9289, 0.8659], ["H", 0.4833, 0.1496, 0.8986], ["H", 0.4024, 0.4533, 0.9034], ["H", 0.6603, 0.6076, 0.9063]]}, "definitions": "The barrier for holes is the channel's valence edge less the insulator's, and that for electrons is the insulator's conduction edge less the channel's. By our own rule, the glass's valence edge passes over one filled level for every 20 anions, which in oxides usually puts it 0.2 to 0.7 eV under the highest, and with nitrogen can put it further. Its conduction edge passes over up to as many empty levels that are spread over fewer than ten atoms.", "run_times": ["r²SCAN and HSE06 on the channel in our DFT code, 2 runs (3 to 12 atoms): 22 to 28 s each on 16 vCPUs (AMD EPYC, Intel Xeon).", "melt, quench and vibrations of the glass with PET-MAD, 6 runs (115 atoms): 2,001 to 2,467 s each on 4 vCPUs (AMD EPYC).", "r²SCAN relaxation of the glass in our DFT code, 6 runs (115 atoms): 135 to 514 s each on 16 vCPUs (AMD EPYC, Intel Xeon).", "levels of the glass in our DFT code, once with HSE06 and twice with dielectric-dependent PBE0, 6 runs (115 atoms): 299 to 653 s each on 16 vCPUs (AMD EPYC, Intel Xeon).", "melt and quench of the film with PET-MAD, 16 runs (139 atoms): 829 to 2,137 s each on 4 vCPUs (AMD EPYC, Intel Xeon).", "relaxation of the sheet on the film with PET-MAD and D3, 16 runs (175 atoms): 298 to 746 s each on 4 vCPUs (AMD EPYC, Intel Xeon).", "r²SCAN+rVV10 relaxation of the stack in our DFT code, 16 runs (175 atoms): 51 to 235 s each on 16 vCPUs (AMD EPYC, Intel Xeon)."]}